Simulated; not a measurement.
{"formula": "Fe3GeC", "space_group": "Cmcm", "property": "relaxed structure and formation energy", "method": {"name": "r²SCAN", "program": "dft", "known_error": "On magnetic metals in our tests, it missed measured formation enthalpies by 0.08 eV per atom and volumes by 2% on average. Its competing phases and elements may have used any of our builds. Put on one zero, their energies agreed within 0.13 meV per atom in nine of ten, but about one magnetic run in fifty ended in another state."}, "notes": ["A learned potential took the relaxation's first steps, and DFT finished it. No distortion of lower symmetry was looked for, except any that an order of spins or orbitals brings, so the crystal may be unstable against one.", "The hull is built from a list of measured and predicted phases of these elements, in the same method. Most of those were relaxed by a learned potential and then loosely by DFT, which in a few left the potential's cell as it was.", "In our tests the cohesive energies of 22 transition metals missed by 0.4 eV per atom on average, and a compound carries its elements' errors in proportion.", "The states at the Fermi level are averaged over about 0.1 eV.", "A label such as Fe1 counts that element's sites, in the structure's order.", "r²SCAN puts the magnetic metals Cr, Fe and Co too low in energy beside many of their compounds, so one that has been made can seem unstable, most of all where that element is among its competing phases. In our tests, the formation energies of CoSb, Co₂P, Zr₂Co, HfCo₂, FeGe, FeSi and Cr₃Si lay about 0.1 to 0.2 eV per atom above measured ones, but those of Pt's alloys with Cr or Fe (CrPt₃, FePt, FePt₃ and Fe₃Pt) lay about as far below.", "r²SCAN can give a metal moments that are too large, or that the real one lacks, and can choose the wrong order."], "structure": {"cell": {"a": 2.867, "b": 10.073, "c": 7.495}, "sites": [["Fe", "4c", 0, 0.0298, 0.25], ["Fe", "8f", 0, 0.3737, 0.0414], ["Ge", "4c", 0, 0.7391, 0.25], ["C", "4a", 0, 0, 0]], "relaxed_in": "r²SCAN", "before_relaxation": {"source": "a calculated one from the Alexandria database", "space_group": "Cmcm", "cell": {"a": 2.816, "b": 9.923, "c": 7.674}, "sites": [["Fe", "4c", 0, 0.0253, 0.25], ["Fe", "8f", 0, 0.3715, 0.0234], ["Ge", "4c", 0, 0.7514, 0.25], ["C", "4a", 0, 0, 0]]}}, "values": {"formation_energy_eV_per_atom": 0.141, "energy_above_hull_meV_per_atom": 201, "cohesive_energy_eV_per_atom": 4.96, "band_gap_eV": 0.0, "states_at_fermi_level_per_eV_per_atom": 0.36, "unenhanced_sommerfeld_coefficient_mJ_per_K2_per_mol_of_atoms": 0.86, "density_g_per_cm3": 7.74, "volume_Å3_per_atom": 10.82, "magnetic_order": "antiferromagnetic", "kind_of_order_is_decided_in_this_method": true, "net_moment_μB_per_formula_unit": 0.0, "dimensions_of_bonding": 3, "is_polar": false, "nearest_neighbours_Å": {"Fe–C": 1.9, "Fe–Ge": 2.46}, "neighbours": {"Fe1": "2 C at 1.90 Å (162° apart), 3 Ge (2 at 2.55 and 1 at 2.93 Å) and 10 Fe (4 at 2.64, 4 at 2.79 and 2 at 2.87 Å)", "Fe2": "2 C at 1.94 Å (95° apart), 3 Ge (1 at 2.46 and 2 at 2.52 Å) and 9 Fe at 2.62 to 2.94 Å", "Ge": "9 Fe (8 at 2.46 to 2.55 and 1 at 2.93 Å) and 2 Ge at 2.87 Å", "C": "6 Fe (2 at 1.90 and 4 at 1.94 Å) [CFe₆ octahedron, angles 85 to 95°]"}, "lowest_mixture_of_other_formulas": [{"formula": "Fe3Ge", "space_group": "Pm-3m", "share_of_atoms": 0.8, "formation_energy_eV_per_atom": -0.075, "structure_is_from": "the Materials Project"}, {"formula": "C", "share_of_atoms": 0.2}], "energy_above_that_mixture_meV_per_atom": 201}, "notes_on_the_results": {"notes": ["The formation energy is relative to ferromagnetic bcc Fe, diamond Ge and graphite.", "Another structure of this formula, one built by analogy in space group C2/c, lies 5 meV per atom above the crystal, which counts as a tie, and its volume is about 3% larger."]}, "run_times": {"relaxation_and_ground_state": ["The learned potential PET-OMat, first guess at the structure, which DFT may not use (10 atoms): 6 s on 4 vCPUs (AMD EPYC).", "r²SCAN single point, 14 runs (10 atoms): from 9 s (288 k-points, light settings) to 33 s (288 k-points, spin-polarised, light settings) on 4 vCPUs, summing to 4.3 min.", "r²SCAN single point, 19 runs (spin-polarised): from 6 s (20 atoms, 144 k-points, light settings) to 56 s (20 atoms, 420 k-points) on 16 vCPUs, summing to 4.5 min.", "r²SCAN relaxation, 4 runs (spin-polarised): from 18 s (20 atoms, 192 k-points, 2 steps) to 33 s (20 atoms, 168 k-points, 9 steps) on 16 vCPUs (Intel Xeon), summing to 1.8 min.", "r²SCAN single point with band energies (20 atoms, 420 k-points, bands at 200 k-points, spin-polarised): 44 s on 16 vCPUs (AMD EPYC).", "Together these used 2.2 vCPU-hours."]}}